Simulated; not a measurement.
{"formula": "LaRh3Si2", "space_group": "Imma", "property": "surface energy and work function", "of": {"face": "(1 1 0)", "terminations": ["Si, with Rh at 0.45 Å beneath it as cut", "Rh, with La at 0.19 Å beneath it as cut"]}, "method": {"name": "r²SCAN on a slab", "program": "our DFT code", "known_error": "In our r²SCAN tests, work functions were 0.2 eV too low on average and up to 0.7 (37 faces of 16 crystals), and five elements' mean surface energies within 21% of measurement; compounds' are untested."}, "notes": ["The surface stress is rough: in our test on one face of a metal, it went from 0.8 to 1.9 N/m with the mesh and the thickness.", "The slab's two sides differ, so its energy and stress are their means, and any pair of numbers is in the order of the terminations.", "The slab is bare and stoichiometric. A learned potential (PET-OMat) chose its cut and starting positions, from which r²SCAN relaxed it, with its middle held. A reconstruction may have been missed, and no other thickness was tried."], "structure": {"cell": {"a": 7.143, "b": 9.804, "c": 5.628}, "sites": [["La", "4e", 0, 0.25, 0.7096], ["Rh", "4c", 0.25, 0.25, 0.25], ["Rh", "8f", 0.2837, 0, 0], ["Si", "8h", 0, 0.0776, 0.1975]], "relaxed_in": "r²SCAN", "starting_structure": "a calculated one from the Materials Project", "slab": {"atoms": 24, "thickness_A": 11.5, "surface_cell": {"a": 5.63, "b": 6.69, "gamma": 65.1}}}, "values": {"mean_surface_energy_J_per_m2": 1.91, "work_function_eV": [4.72, 3.07], "mean_tensile_surface_stress_averaged_over_directions_N_per_m": 1.7, "outer_atoms_move_out_from_slab_middle_A": [{"Si": -0.1}, {"Rh": -0.32}]}, "ground_state": {"method": "r²SCAN", "program": "our DFT code", "energy_above_hull_meV_per_atom": 0, "magnetic_order": "none"}, "notes_on_the_results": {"notes": ["The cut breaks 17.6 La–Rh (3.13 to 3.58 Å), 17.6 Rh–Si (2.42 to 2.48 Å), 8.8 La–Si (3.22 to 3.34 Å), 8.8 Rh–Rh (2.84 to 3.09 Å) and 2.9 La–La (3.60 Å) bonds per nm², for the two new faces together.", "Another cut of this face gives 1.84 J/m².", "The remaining notes are on the crystal's structure and ground state.", "An estimate puts this formula's other structure higher. It rests on a stored DFT result in ABINIT's r²SCAN, shifted by a fit to the scale of our DFT code's r²SCAN. Only the shift depends on a structure that a learned potential relaxed."]}, "run_times": {"this_property": ["The learned potential PET-OMat, first guess at the structure, which DFT may not use (12 atoms): 7 s on 4 vCPUs (Intel Xeon).", "The learned potential PET-OMat, screening and relaxations of candidate slabs, 3 runs (at most 112 atoms): from 46 s (1 face) to 3.4 min (12 faces) on 16 vCPUs, summing to 5.1 min.", "Our DFT code, r²SCAN relaxation in a fixed cell, 6 runs (cell with vacuum): from 55 s (36 atoms, 42 k-points, 6 steps) to 2.5 min (72 atoms, 16 k-points, 6 steps) on 16 vCPUs (AMD EPYC), summing to 8.3 min.", "Our DFT code, r²SCAN single point, 11 runs: from 24 s (12 atoms, 1,215 k-points) to 1.9 min (72 atoms, 36 k-points, cell with vacuum) on 16 vCPUs (AMD EPYC), summing to 12 min.", "Together these used 6.8 vCPU-hours.", "These runs were for 6 cuts of its faces together."]}}